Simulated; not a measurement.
{"formula": "Ag3InBr8", "space_group": "C2/m", "property": "relaxed structure and formation energy", "method": {"name": "r²SCAN+rVV10", "program": "dft", "known_error": "On layered crystals in our tests, it missed measured formation enthalpies by 0.08 eV per atom and volumes by 1.9% on average. Its competing phases and elements may have used any of our builds. Put on one zero, their energies agreed within 0.13 meV per atom in nine of ten, but about one magnetic run in fifty ended in another state."}, "notes": ["The hull is built from a list of measured and predicted phases of these elements, in the same method. Most of those were relaxed by a learned potential and then loosely by DFT, which in a few left the potential's cell as it was.", "In our tests the cohesive energies of 22 transition metals missed by 0.4 eV per atom on average, and a compound carries its elements' errors in proportion.", "The states at the Fermi level are averaged over about 0.1 eV.", "A label such as Ag1 counts that element's sites, in the structure's order.", "The formation energy is relative to fcc Ag, fcc In and solid Br₂.", "Our list of phases has no other structure of this formula, so none was compared.", "Without a U, r²SCAN+rVV10 can turn an insulating oxide or halide with moments into a metal.", "r²SCAN+rVV10 can give a metal moments that are too large, or that the real one lacks, and can choose the wrong order."], "caution": "Some of these results are doubtful; see the notes after them.", "values": {"formation_energy_eV_per_atom": -0.551, "energy_above_hull_meV_per_atom": 17, "cohesive_energy_eV_per_atom": 2.55, "band_gap_eV": 0.0, "states_at_fermi_level_per_eV_per_atom": 0.58, "unenhanced_sommerfeld_coefficient_mJ_per_K2_per_mol_of_atoms": 1.37, "density_g_per_cm3": 5.37, "volume_Å3_per_atom": 27.75, "magnetic_order": "antiferromagnetic", "kind_of_order_is_decided_in_this_method": false, "net_moment_μB_per_formula_unit": 0.0, "dimensions_of_bonding": 2, "is_polar": false, "nearest_neighbours_Å": {"Ag–Br": 2.62, "In–Br": 2.66}, "neighbours": {"Ag1": "6 Br (4 at 2.68 and 2 at 3.02 Å) [AgBr₆ octahedron, uneven bonds]", "Ag2": "6 Br (2 at 2.62, 2 at 2.73 and 2 at 3.05 Å) [AgBr₆ octahedron, uneven bonds, angles 84 to 96°]", "In": "6 Br (4 at 2.66 and 2 at 2.78 Å) [InBr₆ octahedron]", "Br1": "3 Ag (2 at 2.62 and 1 at 3.02 Å, the nearest two 94° apart)", "Br2": "2 Ag at 2.73 Å and 1 In at 2.78 Å", "Br3": "1 In at 2.66 Å and 2 Ag at 2.68 and 3.05 Å"}, "shortest_distances_of_other_pairs_Å": {"Ag–Ag": 3.81, "Ag–In": 3.81}, "lowest_mixture_of_other_formulas": [{"formula": "Ag3Br4", "space_group": "C2/m", "share_of_atoms": 0.583, "formation_energy_eV_per_atom": -0.397, "structure_is_by_analogy": true}, {"formula": "InBr3", "space_group": "C2/m", "share_of_atoms": 0.333, "formation_energy_eV_per_atom": -1.007, "structure_is_from": "the Materials Project"}, {"formula": "Br2", "share_of_atoms": 0.083}], "energy_above_that_mixture_meV_per_atom": 17}, "structure": {"cell": {"a": 13.655, "b": 7.628, "c": 7.336, "beta": 119.37}, "sites": [["Ag", "2a", 0, 0, 0], ["Ag", "4f", 0.25, 0.25, 0.5], ["In", "2b", 0, 0.5, 0], ["Br", "4i", 0.2532, 0, 0.2588], ["Br", "4i", 0.2662, 0, 0.7798], ["Br", "8j", 0.0065, 0.2523, 0.7511]], "relaxed_in": "r²SCAN+rVV10", "before_relaxation": {"source": "a calculated one from the Alexandria database", "space_group": "C2/m", "cell": {"a": 15.027, "b": 7.735, "c": 7.521, "beta": 119.83}, "sites": [["Ag", "2a", 0, 0, 0], ["Ag", "4f", 0.25, 0.25, 0.5], ["In", "2b", 0, 0.5, 0], ["Br", "4i", 0.2438, 0, 0.2568], ["Br", "4i", 0.2804, 0, 0.7846], ["Br", "8j", 0.0004, 0.2526, 0.7516]]}}, "notes_on_the_results": {"notes": ["DFT reaches this structure both by itself and after a learned potential has taken the relaxation's first steps. No distortion of lower symmetry was looked for, except any that an order of spins or orbitals brings, so the crystal may be unstable against one.", "Through its 6 Br, each Ag shares edges with 4 Ag and 2 In. Through its 6 Br, In shares edges with 6 Ag.", "The strongest bonds, judged by their lengths, form layers, and the shortest contact between those is Br–Br at 3.60 Å.", "The magnetic order is undecided, since the lowest states are too close to rank with confidence."]}, "run_times": {"relaxation_and_ground_state": ["The learned potential PET-MAD, first guess at the structure, which DFT may not use (12 atoms): 11 s on 4 vCPUs (AMD EPYC).", "r²SCAN+rVV10 single point, 3 runs (12 atoms): from 7 s (60 k-points, light settings) to 10 s (3×3×3 k-mesh, spin-polarised) on 4 vCPUs (AMD EPYC), summing to 25 s.", "r²SCAN+rVV10 single point, 17 runs (spin-polarised, light settings): from 6 s (24 atoms, 30 k-points) to 36 s (24 atoms, 32 k-points) on 16 vCPUs, summing to 4.0 min.", "r²SCAN+rVV10 relaxation, 6 runs (spin-polarised): from 8 s (12 atoms, 48 k-points, 2 steps) to 1.8 min (12 atoms, 120 k-points, 11 steps) on 16 vCPUs, summing to 4.4 min.", "r²SCAN+rVV10 single point with band energies (24 atoms, 160 k-points, bands at 140 k-points, spin-polarised): 76 s on 16 vCPUs (AMD EPYC).", "Together these used 2.6 vCPU-hours."]}}